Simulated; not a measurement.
{"formula": "EuCmV2O8", "space_group": "I-4m2", "property": "band gap", "method": {"name": "HSE06, without phonons or spin–orbit coupling", "program": "dft", "known_error": "We have no test on such magnets, and in our tests on four magnetic dioxides of actinides HSE06 missed the measured gap by 0.3 eV on average."}, "notes": ["Whether the gap is direct is judged in the zone of the magnetic cell, which is twice as large as the crystal's primitive cell and folds its bands.", "HSE06 with spin–orbit coupling isn't set up here for magnets.", "Spin–orbit coupling, which is left out, splits a partly filled f shell, and may change this gap markedly.", "The remaining notes are on the crystal's structure and ground state.", "Nearly all the compounds of Cm from which the hull is built are copies of like elements' compounds, so a missing competing phase is likelier than usual.", "r²SCAN puts Eu's filled 4f levels too high, which narrows the gap of a compound of divalent Eu or closes it, and its volume can be 5% too small. It also binds trivalent Eu too weakly, by about 0.6 eV for each Eu atom beyond its usual error, in our test against measurement.", "r²SCAN can choose the wrong magnetic order, or give one to a crystal that really has none."], "caution": "The crystal's structure or ground state is in some doubt; see the notes after the results.", "values": {"band_gap_eV": 3.06, "gap_type": "indirect, but nearly direct", "least_direct_gap_eV": 3.07, "band_gap_with_spin_orbit_eV": null}, "structure": {"cell": {"a": 7.276, "c": 6.392}, "sites": [["Eu", "2a", 0, 0, 0], ["Cm", "2c", 0, 0.5, 0.25], ["V", "2b", 0, 0, 0.5], ["V", "2d", 0, 0.5, 0.75], ["O", "8i", 0.1812, 0, 0.6702], ["O", "8i", 0.3183, 0, 0.0804]], "relaxed_in": "r²SCAN", "starting_structure": "a guess, made by putting other elements into another crystal's structure, with its cell estimated from like compounds, by learned potentials and a fit to DFT's volumes"}, "ground_state": {"method": "r²SCAN", "program": "dft", "energy_above_hull_meV_per_atom": 4, "band_gap_eV": 0.2, "magnetic_order": "antiferromagnetic"}, "notes_on_the_results": {"notes": ["The remaining notes are on the crystal's structure and ground state.", "Its Eu has a moment of about 6 μB, which marks it as trivalent, or nearly so. The real trivalent ion has no moment in its ground state, since its orbital moment, which is left out here, cancels its spin. r²SCAN also puts its one empty majority-spin 4f level at or just above the Fermi level, which closes any real gap or makes it far too narrow.", "In its magnetic order, a distortion strains the crystal by up to 0.3% and shifts atoms by up to 0.03 Å, which is averaged out in the structure that is given.", "A further run with spin–orbit coupling ended with markedly other moments than the ground state's, which may or may not be the coupling's doing."]}, "run_times": {"this_property": ["HSE06 single point with band energies (24 atoms, 24 k-points, bands at 6 k-points, spin-polarised): 26 min on 16 vCPUs (Intel Xeon)."]}}